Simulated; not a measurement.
{"formula": "IrSeBr", "space_group": "P3m1", "property": "refractive index and optical absorption", "method": {"name": "r²SCAN with spin–orbit coupling, by independent particles, with the shift that would give HSE06's gap without the coupling, and without excitons, local fields or phonons", "program": "dft", "known_error": "In our tests it missed 15 measured gaps of compounds of Tl, Pb or Bi by 0.4 eV on average, mostly too low, and eight refractive indices were 4% too high."}, "notes": ["Each transition is smeared by 0.1 eV, which limits how well an onset is placed.", "Local fields would lower the index and the absorption most for light polarised perpendicular to its layers. In our tests on four layered semiconductors, that index less the one within the layers was 0.2 to 0.6 too high, so a large birefringence may be half the real one, and a small one many times too small or of the wrong sign.", "The onsets share the error of HSE06's gap. In our tests on nine compounds of Pd, Pt or Ir without moments, none an oxide, fluoride or chloride, HSE06 missed the measured gap by 0.3 eV on average, either way.", "The remaining notes are on the crystal's structure and ground state.", "In our tests on compounds of Rh, Ir, Pd, Pt or Au with oxygen or a halogen, the gap in r²SCAN+rVV10 was typically 30 to 50% narrower than HSE06's, which may itself be too wide.", "With spin–orbit coupling a gap in r²SCAN+rVV10 is usually too narrow, so it needn't be nearer the real one than the gap without."], "caution": "Some of these results are doubtful; see the notes after them.", "values": {"refractive_index_at_long_wavelengths": 3.01, "electronic_permittivity": 9.03, "refractive_index_at_589_nm": 3.67, "refractive_index_at_589_nm_by_polarisation": {"across c": 3.86, "along c": 3.25}, "birefringence_at_long_wavelengths": 0.483, "birefringence_at_589_nm": 0.604, "abbe_number": null, "onset_of_direct_absorption_at_1_per_μm_eV": 1.92, "onset_above_band_gap_eV": 0.05, "onset_of_direct_absorption_at_10_per_μm_eV": 2.24, "direct_absorption_at_589_nm_per_μm": 4.8, "efficiency_of_an_ideal_solar_cell_0.5_μm_thick_by_direct_absorption_percent": 23.1}, "structure": {"cell": {"a": 3.626, "c": 5.955}, "sites": [["Ir", "1a", 0, 0, 0], ["Se", "1b", "1/3", "2/3", 0.2079], ["Br", "1c", "2/3", "1/3", 0.7334]], "relaxed_in": "r²SCAN+rVV10", "starting_structure": "a calculated one from the Alexandria database"}, "ground_state": {"method": "r²SCAN+rVV10", "program": "dft", "energy_above_hull_meV_per_atom": 54, "magnetic_order": "none"}, "notes_on_the_results": {"notes": ["Every transition is moved up by 0.71 eV, which without the coupling would make the least direct gap 2.31 eV, as in HSE06. The coupling narrows r²SCAN's least direct gap by 0.39 eV, to 1.22 eV, which the shift makes 1.92 eV. It narrows r²SCAN's band gap by 0.32 eV, and the same change turns the 2.19 eV in HSE06 into 1.88 eV.", "The polarisations' onsets lie close together: their spread, from where one reaches 1 per μm to where all do, is 0.05 eV.", "Up to 9 eV, the mean ε₂, smoothed by 0.1 eV, has peaks of 9.7 at 3.4 eV and 9.5 at 6.5 eV.", "Light of 589 nm lies above the direct gap, so the index there is the real part of a complex one, which we haven't tested and which can change fast with the wavelength. The mean index rises by 0.1263 from 656 to 486 nm, for an Abbe number of 21.1, which doesn't count, since the crystal absorbs at or near those wavelengths.", "Sunlight (AM1.5G) offers 17.6 mA/cm² above the band gap of 1.88 eV, of which a film 500 nm thick on a mirror, with no reflection at its front, absorbs 15.9. With only the radiative loss of a perfect absorber with that gap, a film's efficiency would be 23.1%.", "Without the coupling, by the same functional and shift, absorption would reach 1 per μm at 2.31 eV, which is 0.12 eV above its band gap of 2.19 eV; the index at 589 nm would be 3.50; a film's efficiency would be 15.1%.", "The remaining notes are on the crystal's structure and ground state.", "The crystal's relaxation began in space group Cm with 3 atoms in the primitive cell, and ended within 0.03 Å of the higher symmetry of space group P3m1."]}, "run_times": {"this_property": ["r²SCAN single point, 2 runs (3 atoms): 6 s (196 k-points) and 10 s (700 k-points) on 4 vCPUs (Intel Xeon).", "r²SCAN single point with band energies, 3 runs (3 atoms, 196 k-points): from 6 s (bands at 35 k-points) to 10 s (bands at 119 k-points) on 4 vCPUs (Intel Xeon), summing to 22 s.", "HSE06 single point with band energies (3 atoms, 288 k-points, bands at 3 k-points): 17 s on 16 vCPUs (Intel Xeon).", "r²SCAN+SOC single point with band energies (3 atoms, 196 k-points, with a search for the band edges over many further k-points): 13 s on 4 vCPUs (Intel Xeon).", "r²SCAN+SOC single point with independent-particle optics (3 atoms, 288 k-points, 62,208-point k-mesh for the optics, 78 bands): 11 min on 16 vCPUs (Intel Xeon).", "r²SCAN single point with independent-particle optics (3 atoms, 288 k-points, 62,208-point k-mesh for the optics, 39 bands): 1.8 min on 16 vCPUs (Intel Xeon).", "r²SCAN single point with independent-particle optics (3 atoms, 288 k-points, 39 bands, k·p interpolation between the k-points): 24 s on 4 vCPUs (Intel Xeon).", "Together these used 3.6 vCPU-hours."]}}